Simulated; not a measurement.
{"formula": "CeCu5Au", "space_group": "Pnma", "property": "a calculation that gave no result", "of": {"calculation": "magnetocrystalline anisotropy", "settings": {"functional": "r2SCAN", "self-consistent": false}}, "method": {"name": "magnetocrystalline anisotropy, for the crystal as relaxed in r²SCAN", "program": "dft"}, "notes": ["The remaining notes are on the crystal's structure and ground state.", "r²SCAN leaves the 4f electron of trivalent Ce at the Fermi level, which can make an insulator a metal. A partly filled 4f shell has several states in r²SCAN, and a calculation can end in one that is up to 0.1 eV per atom above the lowest.", "r²SCAN can give a metal moments that are too large, or that the real one lacks, and can choose the wrong order."], "structure": {"cell": {"a": 8.202, "b": 5.019, "c": 10.337}, "sites": [["Ce", "4c", 0.2393, 0.25, 0.0641], ["Cu", "4c", 0.0881, 0.25, 0.5158], ["Cu", "4c", 0.185, 0.25, 0.7462], ["Cu", "4c", 0.4452, 0.25, 0.6083], ["Cu", "8d", 0.0655, 0.0003, 0.3131], ["Au", "4c", 0.3587, 0.25, 0.3631]], "relaxed_in": "r²SCAN", "starting_structure": "a measured one from the Crystallography Open Database"}, "ground_state": {"method": "r²SCAN", "program": "dft", "energy_above_hull_meV_per_atom": 0, "magnetic_order": "antiferromagnetic"}, "notes_on_the_results": {"notes": ["The anisotropy is not settled, since a run on its k-mesh couldn't be finished in the memory that a run is given here."]}, "run_times": {"this_calculation": ["r²SCAN single point with force-theorem magnetic anisotropy, with its SCF unconverged, 2 runs (56 atoms, 48 k-points, spin-polarised): 75 min to 4.0 h each on 16 vCPUs (Intel Xeon).", "r²SCAN single point with force-theorem magnetic anisotropy, out of memory (56 atoms, 48 k-points, spin-polarised): 11 s on 32 vCPUs (Intel Xeon).", "Together these used 84 vCPU-hours."]}}